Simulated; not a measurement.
{"material": "Rh₂P on H-terminated diamond(111)", "family": "contacts to diamond", "design": {"semiconductor": "diamond", "face": "(111)", "contact": "Rh2P", "termination": "H"}, "name": "Rh₂P on H-terminated diamond(111)", "semiconductor": "diamond", "semiconductor_face": "(111)", "contact": "Rh2P", "contact_structure": "relaxed from COD 1539071", "contact_space_group": "Fm-3m", "spin": "none, so any magnetic order is left out", "terminating_element": "H", "segregated_element": null, "method": "Periodic cells of alternating semiconductor and contact, each with two interfaces and its own orientation of the contact, which takes the strain. The learned potential PET-MAD chose each cell's endings and arrangement. Our DFT code then relaxed all but the semiconductor's middle in r²SCAN (PAW, 480 eV). A barrier joins r²SCAN's Fermi level to the bulk's HSE06 band edges through the electrostatic potential in that middle, with spin–orbit coupling in the valence edge. It and the interface energy are means of the cell's two interfaces. The interface energy is against the bulk semiconductor and the strained contact, whose strain energy is the learned potential's, at the chemical potentials given, which are in the middle of any range that is left free, and against the pure element for any added atoms. That with no reservoir has each cell at the potentials that favour it least, of those that the two crystals allow. A relaxation has settled once its forces are under 0.12 eV/Å and the next step promises under 0.03 eV, or once they are under 0.35 eV/Å and two steps have gained under 0.03 eV.", "check_against_measurements": {"summary": "This method failed its comparison with measurements on such contacts. Against published hole barriers of 38 contacts on bare or terminated diamond, it was 0.62 eV off (root mean square), and 0.31 eV too high on average. The difference between two contacts or terminations was 0.66 eV off, which ties with the 0.67 eV of predicting none. Compounds and interface energies are unchecked. That comparison came before terminated faces were made to keep their order, and a rerun of most of those cases was no better. The calculated gap is 5.30 eV, against a measured 5.47 (as quoted by Baumann and Nemanich, Journal of Applied Physics 83, 2072, 1998). So these values are this method's, and aren't known to be a real contact's.", "properties": {}}, "notes": ["every interface is clean and at 0 K; the search lets the outer 3 to 4 Å of each crystal mix, which for a reactive metal can take up most or all of the contact, as that may be only 11 Å thick", "the search is short and can miss the lowest arrangement, and the barriers have no image lowering or band bending", "the k-mesh is shifted to leave out the zone's centre, so states at a band's very edge aren't sampled; a negative barrier means that the Fermi level lies in the band, and its size is rough", "VASP supplied the band edges' small steps from the k-mesh to the true extrema, and the spin–orbit shift", "each face has one terminating atom for each of its outer atoms, and the search favoured arrangements that keep that layer on it under the contact"], "caution": "Some of these results are doubtful; see the notes after them.", "electron_barrier_eV": 4.82, "hole_barrier_eV": 0.48, "hse06_band_gap_eV": 5.3, "interface_energy_J_per_m2": 0.37, "interface_energy_with_no_reservoir_J_per_m2": 1.17, "values_are": "means over the cells", "cells_without_a_result": 0, "barrier_standard_error_eV": 0.08, "barrier_standard_error_is": "from the 0.14 eV by which such a contact's cells usually scatter", "chemical_potentials_against_the_elements_eV": {"C": 0.0, "Rh": -0.63, "P": -1.27}, "cells": [{"contact_face": "(111)", "contact_strains_percent": [-1.2, -1.2], "area_angstrom2": 38.4, "formula": "C126H14P15Rh24", "electron_barrier_eV": 4.85, "hole_barrier_eV": 0.45, "interface_energy_J_per_m2": 0.39, "k_mesh": [6, 6, 1], "largest_force_eV_per_angstrom": 0.164, "relaxation_settled": true, "thickest_mixed_layer_angstrom": 0.0, "contact_atoms": 39, "contact_atoms_over_3.6_angstrom_from_the_semiconductors": 39, "structure_from_the_learned_potential": {"lattice_angstrom": [[-1.259, 6.541, 0.0], [-5.035, -4.361, 0.0], [-2.586, -2.151, 37.65]], "species": ["P", "P", "P", "Rh", "Rh", "Rh", "Rh", "Rh", "Rh", "P", "P", "P", "H", "H", "H", "H", "H", "H", "H", "C", "C", "C", "C", "C", "C", "C", "C", "C", "C", "C", "C", "C", "C", "C", "C", "C", "C", "C", "C", "C", "C", "C", "C", "C", "C", "C", "C", "C", "C", "C", "C", "C", "C", "C", "C", "C", "C", "C", "C", "C", "C", "C", "C", "C", "C", "C", "C", "C", "C", "C", "C", "C", "C", "C", "C", "C", "C", "C", "C", "C", "C", "C", "C", "C", "C", "C", "C", "C", "C", "C", "C", "C", "C", "C", "C", "C", "C", "C", "C", "C", "C", "C", "C", "C", "C", "C", "C", "C", "C", "C", "C", "C", "C", "C", "C", "C", "C", "C", "C", "C", "C", "C", "C", "C", "C", "C", "C", "C", "C", "C", "C", "C", "C", "C", "C", "C", "C", "C", "C", "C", "C", "C", "C", "C", "C", "H", "H", "H", "H", "H", "H", "H", "P", "P", "P", "Rh", "Rh", "Rh", "Rh", "Rh", "Rh", "P", "P", "P", "Rh", "Rh", "Rh", "Rh", "Rh", "Rh", "P", "P", "P", "Rh", "Rh", "Rh", "Rh", "Rh", "Rh"], "cartesian_positions_angstrom": [[-4.064, -0.634, -15.609], [-0.287, 0.092, -15.608], [-2.806, 3.0, -15.607], [-2.385, 0.817, -14.802], [-3.647, -2.815, -14.801], [-1.128, 4.452, -14.801], [-2.81, 2.998, -13.112], [-4.065, -0.633, -13.11], [-0.287, 0.089, -13.108], [-2.384, 0.818, -12.51], [-3.648, -2.812, -12.51], [-1.129, 4.448, -12.509], [-5.035, 2.908, -9.556], [-2.518, -1.451, -9.556], [-5.024, -1.45, -9.554], [-3.772, 0.725, -9.554], [-1.256, 5.088, -9.553], [-2.514, 2.909, -9.554], [-1.255, 0.727, -9.553], [-5.032, 2.91, -8.456], [-2.516, -1.451, -8.456], [-1.256, 0.728, -8.453], [-1.256, 5.088, -8.453], [-5.029, -1.452, -8.454], [-3.772, 0.73, -8.454], [-2.514, 2.909, -8.454], [-2.513, 1.456, -7.966], [-5.032, -2.906, -7.967], [-5.032, 1.456, -7.967], [-1.256, -0.726, -7.965], [-3.772, -0.724, -7.966], [-3.773, 3.636, -7.968], [-1.254, 3.634, -7.967], [-5.034, 1.454, -6.42], [-1.256, -0.726, -6.42], [-5.033, -2.907, -6.421], [-2.516, 1.455, -6.422], [-3.774, 3.635, -6.423], [-3.774, -0.725, -6.42], [-1.257, 3.634, -6.421], [-3.774, 2.182, -5.909], [-5.033, -4.36, -5.906], [-3.774, -2.179, -5.908], [-1.257, 2.18, -5.908], [-2.514, 0.001, -5.909], [-5.034, 0.0, -5.908], [-2.515, 4.361, -5.907], [-5.033, -4.362, -4.367], [-3.777, 2.179, -4.368], [-2.515, -0.002, -4.368], [-3.777, -2.18, -4.368], [-5.034, 0.002, -4.368], [-2.514, 4.364, -4.367], [-1.259, 2.182, -4.368], [-5.035, -1.452, -3.854], [-1.256, 5.088, -3.852], [-3.773, 0.725, -3.854], [-5.034, 2.908, -3.853], [-1.256, 0.727, -3.855], [-2.518, 2.909, -3.855], [-2.516, -1.455, -3.854], [-5.036, -1.454, -2.313], [-1.259, 5.088, -2.313], [-3.777, 0.727, -2.313], [-5.036, 2.907, -2.313], [-1.259, 0.727, -2.313], [-2.518, 2.907, -2.313], [-2.518, -1.454, -2.313], [-3.777, -0.727, -1.799], [-5.036, 1.454, -1.799], [-2.518, 1.454, -1.799], [-3.777, 3.634, -1.799], [-5.036, -2.907, -1.799], [-1.259, 3.634, -1.799], [-1.259, -0.727, -1.799], [-3.777, -0.727, -0.257], [-5.036, 1.454, -0.257], [-2.518, 1.454, -0.257], [-3.777, 3.634, -0.257], [-5.036, -2.907, -0.257], [-1.259, 3.634, -0.257], [-1.259, -0.727, -0.257], [-2.518, 0.0, 0.257], [-3.777, 2.18, 0.257], [-1.259, 2.18, 0.257], [-2.518, 4.361, 0.257], [-3.777, -2.18, 0.257], [-5.036, 0.0, 0.257], [-1.259, 6.541, 0.257], [-2.518, 0.0, 1.799], [-3.777, 2.18, 1.799], [-1.259, 2.18, 1.799], [-2.518, 4.361, 1.799], [-3.777, -2.18, 1.799], [-5.036, 0.0, 1.799], [-1.259, 6.541, 1.799], [-1.259, 0.727, 2.313], [-2.518, 2.907, 2.313], [-5.036, -1.454, 2.313], [-1.259, 5.088, 2.313], [-2.518, -1.454, 2.313], [-3.777, 0.727, 2.313], [-5.036, 2.907, 2.313], [-1.256, 0.726, 3.856], [-2.517, 2.905, 3.855], [-5.029, -1.455, 3.852], [-1.26, 5.084, 3.854], [-2.516, -1.452, 3.854], [-3.774, 0.725, 3.851], [-5.035, 2.903, 3.852], [-1.254, 3.628, 4.366], [-1.257, -0.728, 4.369], [-3.774, -0.726, 4.366], [-5.032, -2.907, 4.367], [-2.518, 1.451, 4.368], [-3.778, 3.634, 4.366], [-5.034, 1.449, 4.365], [-3.773, -0.728, 5.903], [-1.258, -0.729, 5.909], [-1.256, 3.63, 5.907], [-5.03, -2.91, 5.908], [-2.516, 1.45, 5.908], [-5.034, 1.45, 5.905], [-3.772, 3.633, 5.907], [-2.516, -0.003, 6.419], [-5.032, -0.003, 6.417], [-1.256, 2.176, 6.417], [0.003, -0.004, 6.419], [-2.513, 4.358, 6.42], [-3.776, 2.178, 6.419], [-3.772, -2.18, 6.419], [-2.516, -0.006, 7.963], [-5.03, -0.004, 7.963], [-1.254, 2.178, 7.962], [0.005, -0.002, 7.963], [-3.77, 2.178, 7.966], [-3.77, -2.183, 7.964], [-2.512, 4.358, 7.963], [-1.256, 0.724, 8.446], [-1.254, 5.086, 8.447], [-3.772, 0.724, 8.454], [-5.031, -1.459, 8.45], [-5.032, 2.905, 8.45], [-2.51, 2.906, 8.451], [-2.511, -1.459, 8.449], [-1.25, 0.727, 9.546], [-1.254, 5.087, 9.547], [-5.031, -1.458, 9.55], [-3.775, 0.73, 9.554], [-2.511, -1.459, 9.548], [-5.026, 2.905, 9.55], [-2.516, 2.903, 9.551], [-2.872, -2.062, 12.496], [-1.611, 1.574, 12.497], [-5.387, 0.849, 12.497], [-1.193, -0.606, 13.09], [-3.709, 2.302, 13.092], [-4.969, -1.332, 13.095], [-2.871, -2.061, 14.789], [-1.614, 1.573, 14.79], [-5.39, 0.848, 14.79], [-4.97, -1.332, 15.594], [-1.194, -0.605, 15.595], [-3.711, 2.302, 15.596], [-2.032, 3.754, 16.398], [-3.292, 0.12, 16.398], [-4.551, -3.513, 16.398], [-4.971, -1.334, 18.006], [-1.195, -0.607, 18.005], [-3.712, 2.3, 18.005], [-2.033, 3.756, 18.819], [-3.293, 0.122, 18.819], [-4.551, -3.512, 18.819], [-2.873, -2.061, 19.634], [-5.391, 0.847, 19.634], [-1.614, 1.574, 19.634], [-2.034, 3.754, 21.242], [-3.294, 0.12, 21.241], [-4.552, -3.515, 21.241]]}, "structure_relaxed_in_r2scan": {"lattice_angstrom": [[-1.259, 6.541, 0.0], [-5.035, -4.361, 0.0], [-2.565, -2.157, 37.675]], "species": ["P", "P", "P", "Rh", "Rh", "Rh", "Rh", "Rh", "Rh", "P", "P", "P", "H", "H", "H", "H", "H", "H", "H", "C", "C", "C", "C", "C", "C", "C", "C", "C", "C", "C", "C", "C", "C", "C", "C", "C", "C", "C", "C", "C", "C", "C", "C", "C", "C", "C", "C", "C", "C", "C", "C", "C", "C", "C", "C", "C", "C", "C", "C", "C", "C", "C", "C", "C", "C", "C", "C", "C", "C", "C", "C", "C", "C", "C", "C", "C", "C", "C", "C", "C", "C", "C", "C", "C", "C", "C", "C", "C", "C", "C", "C", "C", "C", "C", "C", "C", "C", "C", "C", "C", "C", "C", "C", "C", "C", "C", "C", "C", "C", "C", "C", "C", "C", "C", "C", "C", "C", "C", "C", "C", "C", "C", "C", "C", "C", "C", "C", "C", "C", "C", "C", "C", "C", "C", "C", "C", "C", "C", "C", "C", "C", "C", "C", "C", "C", "H", "H", "H", "H", "H", "H", "H", "P", "P", "P", "Rh", "Rh", "Rh", "Rh", "Rh", "Rh", "P", "P", "P", "Rh", "Rh", "Rh", "Rh", "Rh", "Rh", "P", "P", "P", "Rh", "Rh", "Rh", "Rh", "Rh", "Rh"], "cartesian_positions_angstrom": [[-4.072, -0.633, -15.607], [-0.296, 0.094, -15.607], [-2.813, 3.001, -15.607], [-2.393, 0.82, -14.81], [-3.652, -2.814, -14.81], [-1.134, 4.454, -14.81], [-2.801, 2.996, -13.106], [-4.06, -0.637, -13.107], [-0.283, 0.089, -13.107], [-2.374, 0.814, -12.505], [-3.634, -2.819, -12.505], [-1.116, 4.447, -12.505], [-5.045, 2.904, -9.558], [-2.526, -1.452, -9.562], [-5.045, -1.453, -9.561], [-3.787, 0.731, -9.562], [-1.269, 5.092, -9.558], [-2.528, 2.909, -9.561], [-1.264, 0.728, -9.559], [-5.045, 2.907, -8.458], [-2.527, -1.452, -8.461], [-1.268, 0.727, -8.458], [-1.268, 5.089, -8.457], [-5.043, -1.453, -8.46], [-3.786, 0.729, -8.46], [-2.527, 2.909, -8.46], [-2.526, 1.455, -7.972], [-5.045, -2.906, -7.97], [-5.044, 1.454, -7.97], [-1.268, -0.726, -7.971], [-3.785, -0.724, -7.972], [-3.786, 3.635, -7.973], [-1.267, 3.634, -7.972], [-5.04, 1.455, -6.423], [-1.264, -0.726, -6.424], [-5.04, -2.907, -6.423], [-2.523, 1.455, -6.424], [-3.782, 3.637, -6.425], [-3.782, -0.725, -6.425], [-1.264, 3.635, -6.425], [-3.782, 2.184, -5.911], [-5.041, -4.36, -5.91], [-3.782, -2.178, -5.91], [-1.264, 2.182, -5.911], [-2.524, 0.002, -5.911], [-5.042, 0.002, -5.91], [-2.523, 4.363, -5.911], [-5.038, -4.36, -4.369], [-3.779, 2.181, -4.37], [-2.517, 0.001, -4.369], [-3.777, -2.18, -4.369], [-5.036, 0.001, -4.368], [-2.519, 4.361, -4.369], [-1.26, 2.184, -4.369], [-5.036, -1.452, -3.854], [-1.261, 5.089, -3.855], [-3.777, 0.728, -3.854], [-5.039, 2.909, -3.854], [-1.261, 0.731, -3.854], [-2.521, 2.908, -3.854], [-2.519, -1.452, -3.854], [-5.036, -1.454, -2.313], [-1.259, 5.088, -2.313], [-3.777, 0.727, -2.313], [-5.036, 2.907, -2.313], [-1.259, 0.727, -2.313], [-2.518, 2.907, -2.313], [-2.518, -1.454, -2.313], [-3.777, -0.727, -1.799], [-5.036, 1.454, -1.799], [-2.518, 1.454, -1.799], [-3.777, 3.634, -1.799], [-5.036, -2.907, -1.799], [-1.259, 3.634, -1.799], [-1.259, -0.727, -1.799], [-3.777, -0.727, -0.257], [-5.036, 1.454, -0.257], [-2.518, 1.454, -0.257], [-3.777, 3.634, -0.257], [-5.036, -2.907, -0.257], [-1.259, 3.634, -0.257], [-1.259, -0.727, -0.257], [-2.518, 0.0, 0.257], [-3.777, 2.18, 0.257], [-1.259, 2.18, 0.257], [-2.518, 4.361, 0.257], [-3.777, -2.18, 0.257], [-5.036, 0.0, 0.257], [-1.259, 6.541, 0.257], [-2.518, 0.0, 1.799], [-3.777, 2.18, 1.799], [-1.259, 2.18, 1.799], [-2.518, 4.361, 1.799], [-3.777, -2.18, 1.799], [-5.036, 0.0, 1.799], [-1.259, 6.541, 1.799], [-1.259, 0.727, 2.313], [-2.518, 2.907, 2.313], [-5.036, -1.454, 2.313], [-1.259, 5.088, 2.313], [-2.518, -1.454, 2.313], [-3.777, 0.727, 2.313], [-5.036, 2.907, 2.313], [-1.254, 0.725, 3.854], [-2.514, 2.905, 3.855], [-5.032, -1.454, 3.854], [-1.255, 5.086, 3.855], [-2.518, -1.455, 3.854], [-3.773, 0.728, 3.854], [-5.03, 2.906, 3.854], [-1.256, 3.633, 4.371], [-1.258, -0.729, 4.367], [-3.775, -0.725, 4.37], [-5.031, -2.907, 4.369], [-2.513, 1.452, 4.371], [-3.773, 3.634, 4.371], [-5.033, 1.453, 4.371], [-3.77, -0.727, 5.912], [-1.25, -0.729, 5.909], [-1.253, 3.632, 5.913], [-5.033, -2.909, 5.91], [-2.514, 1.453, 5.913], [-5.03, 1.45, 5.913], [-3.77, 3.632, 5.913], [-2.51, -0.001, 6.423], [-5.03, -0.003, 6.428], [-1.255, 2.179, 6.428], [0.007, -0.0, 6.426], [-2.512, 4.36, 6.426], [-3.774, 2.18, 6.428], [-3.773, -2.181, 6.42], [-2.512, -0.001, 7.97], [-5.03, 0.001, 7.976], [-1.254, 2.18, 7.975], [0.005, -0.001, 7.973], [-3.77, 2.177, 7.976], [-3.774, -2.184, 7.967], [-2.514, 4.36, 7.973], [-1.254, 0.726, 8.46], [-1.255, 5.087, 8.461], [-3.769, 0.724, 8.465], [-5.03, -1.453, 8.46], [-5.03, 2.905, 8.46], [-2.513, 2.907, 8.464], [-2.516, -1.455, 8.456], [-1.255, 0.721, 9.561], [-1.26, 5.084, 9.562], [-5.031, -1.452, 9.561], [-3.768, 0.723, 9.566], [-2.511, -1.452, 9.557], [-5.03, 2.901, 9.562], [-2.513, 2.908, 9.565], [-2.891, -2.053, 12.485], [-1.632, 1.581, 12.485], [-5.409, 0.855, 12.485], [-1.206, -0.602, 13.086], [-3.723, 2.306, 13.087], [-4.982, -1.328, 13.085], [-2.873, -2.059, 14.79], [-1.614, 1.575, 14.79], [-5.39, 0.848, 14.79], [-4.97, -1.333, 15.586], [-1.193, -0.606, 15.586], [-3.711, 2.301, 15.586], [-2.028, 3.753, 16.401], [-3.287, 0.119, 16.401], [-4.546, -3.515, 16.401], [-4.962, -1.335, 18.007], [-1.186, -0.609, 18.007], [-3.703, 2.299, 18.007], [-2.027, 3.753, 18.827], [-3.286, 0.119, 18.827], [-4.545, -3.515, 18.827], [-2.868, -2.061, 19.647], [-5.386, 0.847, 19.647], [-1.61, 1.574, 19.647], [-2.026, 3.753, 21.254], [-3.285, 0.119, 21.254], [-4.544, -3.515, 21.254]]}}, {"contact_face": "(111)", "contact_strains_percent": [-1.2, -1.2], "area_angstrom2": 38.4, "formula": "C154H14P15Rh24", "electron_barrier_eV": 4.78, "hole_barrier_eV": 0.51, "interface_energy_J_per_m2": 0.38, "k_mesh": [6, 6, 1], "largest_force_eV_per_angstrom": 0.091, "relaxation_settled": true, "thickest_mixed_layer_angstrom": 0.0, "contact_atoms": 39, "contact_atoms_over_3.6_angstrom_from_the_semiconductors": 39, "structure_from_the_learned_potential": {"lattice_angstrom": [[-1.259, 6.541, 0.0], [-5.035, -4.361, 0.0], [-1.9, -3.366, 41.768]], "species": ["P", "P", "P", "Rh", "Rh", "Rh", "Rh", "Rh", "Rh", "P", "P", "P", "H", "H", "H", "H", "H", "H", "H", "C", "C", "C", "C", "C", "C", "C", "C", "C", "C", "C", "C", "C", "C", "C", "C", "C", "C", "C", "C", "C", "C", "C", "C", "C", "C", "C", "C", "C", "C", "C", "C", "C", "C", "C", "C", "C", "C", "C", "C", "C", "C", "C", "C", "C", "C", "C", "C", "C", "C", "C", "C", "C", "C", "C", "C", "C", "C", "C", "C", "C", "C", "C", "C", "C", "C", "C", "C", "C", "C", "C", "C", "C", "C", "C", "C", "C", "C", "C", "C", "C", "C", "C", "C", "C", "C", "C", "C", "C", "C", "C", "C", "C", "C", "C", "C", "C", "C", "C", "C", "C", "C", "C", "C", "C", "C", "C", "C", "C", "C", "C", "C", "C", "C", "C", "C", "C", "C", "C", "C", "C", "C", "C", "C", "C", "C", "C", "C", "C", "C", "C", "C", "C", "C", "C", "C", "C", "C", "C", "C", "C", "C", "C", "C", "C", "C", "C", "C", "C", "C", "C", "C", "C", "C", "H", "H", "H", "H", "H", "H", "H", "P", "P", "P", "Rh", "Rh", "Rh", "Rh", "Rh", "Rh", "P", "P", "P", "Rh", "Rh", "Rh", "Rh", "Rh", "Rh", "P", "P", "P", "Rh", "Rh", "Rh", "Rh", "Rh", "Rh"], "cartesian_positions_angstrom": [[-5.081, -2.956, -17.67], [-3.822, 0.678, -17.669], [-2.563, 4.312, -17.668], [-5.498, -0.777, -16.862], [-4.242, 2.856, -16.862], [-1.724, -0.049, -16.862], [-2.563, 4.311, -15.172], [-5.081, -2.956, -15.169], [-3.821, 0.678, -15.167], [-5.5, -0.776, -14.57], [-4.243, 2.859, -14.57], [-1.722, -0.05, -14.57], [-3.788, -2.177, -11.608], [-2.509, 4.368, -11.616], [-6.283, 2.189, -11.62], [-5.026, 0.008, -11.612], [-3.776, 2.181, -11.613], [-1.258, 2.172, -11.615], [-2.515, -0.002, -11.611], [-3.779, -2.181, -10.509], [-2.514, 4.363, -10.516], [-6.291, 2.181, -10.52], [-5.032, 0.003, -10.512], [-3.773, 2.184, -10.513], [-1.259, 2.18, -10.515], [-2.516, -0.0, -10.511], [-2.516, -1.455, -10.027], [-5.037, -1.451, -10.026], [-3.773, 0.731, -10.025], [-1.256, 5.089, -10.027], [-2.514, 2.91, -10.025], [-1.254, 0.726, -10.028], [-5.034, 2.905, -10.026], [-5.034, -1.454, -8.484], [-3.776, 0.724, -8.482], [-2.517, 2.904, -8.483], [-2.515, -1.455, -8.483], [-1.256, 0.727, -8.485], [-1.258, 5.088, -8.484], [-5.034, 2.904, -8.483], [-3.775, -0.73, -7.968], [-1.258, -0.726, -7.969], [-5.034, -2.906, -7.97], [-2.517, 1.45, -7.968], [-3.776, 3.632, -7.968], [-5.034, 1.451, -7.967], [-1.258, 3.633, -7.966], [-1.258, -0.731, -6.427], [-3.776, -0.728, -6.426], [-5.037, -2.911, -6.427], [-2.517, 1.453, -6.426], [-5.034, 1.457, -6.425], [-3.777, 3.634, -6.426], [-1.257, 3.634, -6.423], [-5.034, 0.002, -5.912], [-2.517, 4.358, -5.91], [-3.774, 2.181, -5.908], [-2.516, -0.002, -5.912], [-1.259, 2.179, -5.909], [-1.261, 6.539, -5.906], [-3.777, -2.182, -5.912], [-2.517, 0.005, -4.371], [-5.036, -0.001, -4.371], [-2.521, 4.363, -4.37], [-3.775, 2.18, -4.367], [-6.293, 2.179, -4.366], [-1.259, 2.183, -4.37], [-3.776, -2.182, -4.372], [-5.033, -1.456, -3.853], [-1.259, 5.086, -3.853], [-3.778, 0.726, -3.854], [-5.033, 2.906, -3.854], [-1.256, 0.729, -3.854], [-2.517, 2.909, -3.854], [-2.521, -1.449, -3.855], [-5.036, -1.454, -2.313], [-1.259, 5.088, -2.313], [-3.777, 0.727, -2.313], [-5.036, 2.907, -2.313], [-1.259, 0.727, -2.313], [-2.518, 2.907, -2.313], [-2.518, -1.454, -2.313], [-3.777, -0.727, -1.799], [-5.036, 1.454, -1.799], [-2.518, 1.454, -1.799], [-3.777, 3.634, -1.799], [-5.036, -2.907, -1.799], [-1.259, 3.634, -1.799], [-1.259, -0.727, -1.799], [-3.777, -0.727, -0.257], [-5.036, 1.454, -0.257], [-2.518, 1.454, -0.257], [-3.777, 3.634, -0.257], [-5.036, -2.907, -0.257], [-1.259, 3.634, -0.257], [-1.259, -0.727, -0.257], [-2.518, 0.0, 0.257], [-3.777, 2.18, 0.257], [-1.259, 2.18, 0.257], [-2.518, 4.361, 0.257], [-3.777, -2.18, 0.257], [-5.036, 0.0, 0.257], [-1.259, 6.541, 0.257], [-2.518, 0.0, 1.799], [-3.777, 2.18, 1.799], [-1.259, 2.18, 1.799], [-2.518, 4.361, 1.799], [-3.777, -2.18, 1.799], [-5.036, 0.0, 1.799], [-1.259, 6.541, 1.799], [-1.259, 0.727, 2.313], [-2.518, 2.907, 2.313], [-5.036, -1.454, 2.313], [-1.259, 5.088, 2.313], [-2.518, -1.454, 2.313], [-3.777, 0.727, 2.313], [-5.036, 2.907, 2.313], [-1.256, 0.724, 3.855], [-2.513, 2.906, 3.854], [-5.03, -1.454, 3.854], [-1.258, 5.086, 3.855], [-2.517, -1.454, 3.854], [-3.776, 0.73, 3.855], [-5.034, 2.907, 3.853], [-5.034, -2.908, 4.365], [-5.037, 1.454, 4.367], [-3.772, 3.633, 4.363], [-3.774, -0.724, 4.366], [-2.514, 1.453, 4.364], [-1.257, -0.729, 4.367], [-1.254, 3.632, 4.365], [-5.033, -2.908, 5.904], [-5.034, 1.455, 5.907], [-3.775, -0.724, 5.906], [-1.259, -0.728, 5.907], [-2.516, 1.455, 5.904], [-3.776, 3.635, 5.902], [-1.255, 3.633, 5.904], [-1.255, 2.179, 6.417], [-2.516, 0.002, 6.417], [-5.034, 0.001, 6.42], [-5.035, -4.361, 6.418], [-3.774, 2.183, 6.416], [-3.775, -2.179, 6.414], [-2.515, 4.358, 6.415], [-2.518, 0.002, 7.958], [-5.037, -0.003, 7.962], [-1.263, 2.182, 7.958], [-0.002, 0.0, 7.961], [-3.778, 2.18, 7.958], [-2.52, 4.362, 7.957], [-3.778, -2.183, 7.957], [-1.259, 0.729, 8.474], [-2.521, -1.453, 8.472], [-3.778, 0.726, 8.473], [-2.521, 2.909, 8.472], [-5.037, 2.906, 8.474], [-5.036, -1.457, 8.472], [-1.26, 5.087, 8.469], [-3.778, 0.726, 10.016], [-2.524, -1.456, 10.014], [-2.522, 2.906, 10.014], [-1.264, 0.727, 10.016], [-5.041, 2.907, 10.016], [-5.043, -1.454, 10.014], [-1.265, 5.09, 10.012], [-2.522, 1.454, 10.504], [-5.041, -2.906, 10.499], [-3.783, -0.728, 10.495], [-3.781, 3.632, 10.499], [-1.267, -0.727, 10.498], [-5.038, 1.452, 10.497], [-1.265, 3.636, 10.499], [-2.521, 1.454, 11.604], [-5.039, -2.908, 11.598], [-3.784, -0.726, 11.594], [-1.269, -0.724, 11.598], [-3.783, 3.631, 11.598], [-1.262, 3.639, 11.599], [-5.033, 1.451, 11.596], [-0.689, 1.673, 14.553], [-4.458, 0.943, 14.553], [-3.205, 4.575, 14.555], [-4.886, 3.123, 15.148], [-2.364, 0.215, 15.151], [-1.106, 3.853, 15.152], [-0.687, 1.671, 16.846], [-4.462, 0.946, 16.846], [-3.206, 4.578, 16.846], [-1.106, 3.852, 17.652], [-4.884, 3.125, 17.653], [-2.365, 0.218, 17.654], [-4.044, -1.236, 18.454], [-2.784, 2.398, 18.455], [-1.526, 6.031, 18.454], [-2.364, 0.217, 20.062], [-1.106, 3.852, 20.062], [-4.883, 3.125, 20.062], [-4.044, -1.235, 20.876], [-2.785, 2.399, 20.876], [-1.525, 6.033, 20.876], [-0.686, 1.671, 21.691], [-4.463, 0.944, 21.69], [-3.204, 4.578, 21.691], [-4.042, -1.235, 23.299], [-2.784, 2.398, 23.299], [-1.524, 6.032, 23.299]]}, "structure_relaxed_in_r2scan": {"lattice_angstrom": [[-1.259, 6.541, 0.0], [-5.035, -4.361, 0.0], [-1.917, -3.36, 41.795]], "species": ["P", "P", "P", "Rh", "Rh", "Rh", "Rh", "Rh", "Rh", "P", "P", "P", "H", "H", "H", "H", "H", "H", "H", "C", "C", "C", "C", "C", "C", "C", "C", "C", "C", "C", "C", "C", "C", "C", "C", "C", "C", "C", "C", "C", "C", "C", "C", "C", "C", "C", "C", "C", "C", "C", "C", "C", "C", "C", "C", "C", "C", "C", "C", "C", "C", "C", "C", "C", "C", "C", "C", "C", "C", "C", "C", "C", "C", "C", "C", "C", "C", "C", "C", "C", "C", "C", "C", "C", "C", "C", "C", "C", "C", "C", "C", "C", "C", "C", "C", "C", "C", "C", "C", "C", "C", "C", "C", "C", "C", "C", "C", "C", "C", "C", "C", "C", "C", "C", "C", "C", "C", "C", "C", "C", "C", "C", "C", "C", "C", "C", "C", "C", "C", "C", "C", "C", "C", "C", "C", "C", "C", "C", "C", "C", "C", "C", "C", "C", "C", "C", "C", "C", "C", "C", "C", "C", "C", "C", "C", "C", "C", "C", "C", "C", "C", "C", "C", "C", "C", "C", "C", "C", "C", "C", "C", "C", "C", "H", "H", "H", "H", "H", "H", "H", "P", "P", "P", "Rh", "Rh", "Rh", "Rh", "Rh", "Rh", "P", "P", "P", "Rh", "Rh", "Rh", "Rh", "Rh", "Rh", "P", "P", "P", "Rh", "Rh", "Rh", "Rh", "Rh", "Rh"], "cartesian_positions_angstrom": [[-5.074, -2.96, -17.672], [-3.816, 0.674, -17.672], [-2.557, 4.308, -17.671], [-5.494, -0.779, -16.875], [-4.236, 2.855, -16.875], [-1.718, -0.052, -16.875], [-2.57, 4.313, -15.174], [-5.088, -2.955, -15.173], [-3.829, 0.679, -15.174], [-5.513, -0.773, -14.57], [-4.255, 2.862, -14.57], [-1.738, -0.046, -14.57], [-3.782, -2.183, -11.615], [-2.527, 4.364, -11.615], [-6.304, 2.18, -11.615], [-5.041, 0.001, -11.613], [-3.786, 2.18, -11.611], [-1.265, 2.184, -11.615], [-2.528, 0.007, -11.615], [-3.785, -2.179, -10.513], [-2.524, 4.364, -10.514], [-6.302, 2.181, -10.514], [-5.042, 0.002, -10.512], [-3.783, 2.182, -10.51], [-1.267, 2.182, -10.514], [-2.525, 0.001, -10.514], [-2.526, -1.452, -10.026], [-5.044, -1.451, -10.026], [-3.783, 0.728, -10.025], [-1.265, 5.089, -10.025], [-2.525, 2.911, -10.024], [-1.266, 0.728, -10.027], [-5.043, 2.909, -10.027], [-5.04, -1.454, -8.477], [-3.782, 0.727, -8.477], [-2.524, 2.906, -8.476], [-2.524, -1.454, -8.479], [-1.265, 0.726, -8.478], [-1.265, 5.088, -8.477], [-5.041, 2.907, -8.478], [-3.782, -0.726, -7.964], [-1.267, -0.726, -7.965], [-5.042, -2.907, -7.965], [-2.524, 1.453, -7.963], [-3.783, 3.636, -7.965], [-5.042, 1.454, -7.965], [-1.265, 3.634, -7.966], [-1.263, -0.727, -6.424], [-3.781, -0.726, -6.423], [-5.04, -2.907, -6.423], [-2.521, 1.455, -6.422], [-5.04, 1.455, -6.423], [-3.781, 3.635, -6.423], [-1.262, 3.634, -6.423], [-5.041, 0.002, -5.911], [-2.522, 4.361, -5.91], [-3.782, 2.182, -5.909], [-2.523, 0.001, -5.91], [-1.264, 2.182, -5.909], [-1.265, 6.542, -5.909], [-3.782, -2.179, -5.909], [-2.52, 0.002, -4.368], [-5.038, 0.002, -4.369], [-2.521, 4.363, -4.368], [-3.779, 2.182, -4.367], [-6.297, 2.182, -4.368], [-1.262, 2.182, -4.368], [-3.78, -2.18, -4.368], [-5.039, -1.452, -3.855], [-1.263, 5.09, -3.854], [-3.78, 0.729, -3.855], [-5.039, 2.909, -3.855], [-1.262, 0.729, -3.855], [-2.521, 2.91, -3.855], [-2.522, -1.451, -3.855], [-5.036, -1.454, -2.313], [-1.259, 5.088, -2.313], [-3.777, 0.727, -2.313], [-5.036, 2.907, -2.313], [-1.259, 0.727, -2.313], [-2.518, 2.907, -2.313], [-2.518, -1.454, -2.313], [-3.777, -0.727, -1.799], [-5.036, 1.454, -1.799], [-2.518, 1.454, -1.799], [-3.777, 3.634, -1.799], [-5.036, -2.907, -1.799], [-1.259, 3.634, -1.799], [-1.259, -0.727, -1.799], [-3.777, -0.727, -0.257], [-5.036, 1.454, -0.257], [-2.518, 1.454, -0.257], [-3.777, 3.634, -0.257], [-5.036, -2.907, -0.257], [-1.259, 3.634, -0.257], [-1.259, -0.727, -0.257], [-2.518, 0.0, 0.257], [-3.777, 2.18, 0.257], [-1.259, 2.18, 0.257], [-2.518, 4.361, 0.257], [-3.777, -2.18, 0.257], [-5.036, 0.0, 0.257], [-1.259, 6.541, 0.257], [-2.518, 0.0, 1.799], [-3.777, 2.18, 1.799], [-1.259, 2.18, 1.799], [-2.518, 4.361, 1.799], [-3.777, -2.18, 1.799], [-5.036, 0.0, 1.799], [-1.259, 6.541, 1.799], [-1.259, 0.727, 2.313], [-2.518, 2.907, 2.313], [-5.036, -1.454, 2.313], [-1.259, 5.088, 2.313], [-2.518, -1.454, 2.313], [-3.777, 0.727, 2.313], [-5.036, 2.907, 2.313], [-1.254, 0.724, 3.855], [-2.513, 2.906, 3.854], [-5.032, -1.455, 3.854], [-1.256, 5.085, 3.855], [-2.514, -1.456, 3.854], [-3.772, 0.726, 3.855], [-5.031, 2.907, 3.855], [-5.032, -2.908, 4.368], [-5.033, 1.453, 4.368], [-3.772, 3.633, 4.37], [-3.774, -0.728, 4.368], [-2.513, 1.453, 4.369], [-1.256, -0.729, 4.369], [-1.256, 3.633, 4.368], [-5.029, -2.909, 5.91], [-5.03, 1.452, 5.91], [-3.772, -0.729, 5.911], [-1.254, -0.729, 5.91], [-2.512, 1.453, 5.911], [-3.771, 3.633, 5.911], [-1.254, 3.631, 5.91], [-1.253, 2.179, 6.425], [-2.514, -0.001, 6.426], [-5.032, -0.0, 6.425], [-5.032, -4.362, 6.426], [-3.772, 2.18, 6.426], [-3.772, -2.182, 6.426], [-2.513, 4.36, 6.424], [-2.512, -0.002, 7.969], [-5.029, -0.003, 7.967], [-1.253, 2.179, 7.966], [0.006, -0.002, 7.967], [-3.77, 2.179, 7.968], [-2.511, 4.359, 7.966], [-3.771, -2.182, 7.968], [-1.253, 0.726, 8.48], [-2.512, -1.455, 8.482], [-3.772, 0.726, 8.482], [-2.512, 2.907, 8.482], [-5.03, 2.906, 8.48], [-5.03, -1.455, 8.482], [-1.253, 5.087, 8.481], [-3.768, 0.723, 10.03], [-2.511, -1.456, 10.03], [-2.51, 2.905, 10.03], [-1.251, 0.724, 10.028], [-5.028, 2.905, 10.027], [-5.027, -1.454, 10.029], [-1.251, 5.086, 10.028], [-2.51, 1.451, 10.518], [-5.028, -2.908, 10.513], [-3.769, -0.729, 10.519], [-3.769, 3.632, 10.517], [-1.252, -0.73, 10.517], [-5.027, 1.451, 10.515], [-1.251, 3.632, 10.518], [-2.51, 1.449, 11.619], [-5.026, -2.908, 11.614], [-3.767, -0.73, 11.62], [-1.25, -0.729, 11.618], [-3.772, 3.63, 11.618], [-1.252, 3.63, 11.619], [-5.029, 1.453, 11.616], [-0.667, 1.664, 14.54], [-4.444, 0.938, 14.54], [-3.186, 4.572, 14.54], [-4.87, 3.12, 15.144], [-2.353, 0.214, 15.144], [-1.094, 3.847, 15.144], [-0.687, 1.671, 16.845], [-4.463, 0.944, 16.845], [-3.205, 4.579, 16.845], [-1.107, 3.852, 17.641], [-4.883, 3.125, 17.641], [-2.366, 0.218, 17.641], [-4.049, -1.234, 18.456], [-2.79, 2.4, 18.456], [-1.53, 6.033, 18.456], [-2.373, 0.22, 20.062], [-1.114, 3.854, 20.062], [-4.891, 3.128, 20.062], [-4.049, -1.234, 20.882], [-2.79, 2.4, 20.882], [-1.531, 6.034, 20.882], [-0.69, 1.672, 21.702], [-4.466, 0.945, 21.702], [-3.207, 4.58, 21.702], [-4.05, -1.234, 23.308], [-2.791, 2.4, 23.308], [-1.532, 6.034, 23.308]]}}, {"contact_face": "(111)", "contact_strains_percent": [-3.0, -3.0], "area_angstrom2": 49.4, "formula": "C180H18P20Rh32", "electron_barrier_eV": 4.82, "hole_barrier_eV": 0.47, "interface_energy_J_per_m2": 0.33, "rough_electron_barriers_at_the_semiconductors_upper_and_lower_faces_from_the_field_in_its_middle_eV": [4.91, 4.74], "k_mesh": [4, 4, 1], "largest_force_eV_per_angstrom": 0.106, "relaxation_settled": true, "thickest_mixed_layer_angstrom": 0.0, "contact_atoms": 52, "contact_atoms_over_3.6_angstrom_from_the_semiconductors": 52, "structure_from_the_learned_potential": {"lattice_angstrom": [[7.553, 0.0, 0.0], [-3.777, 6.541, 0.0], [3.832, -1.547, 39.987]], "species": ["Rh", "Rh", "Rh", "Rh", "Rh", "Rh", "Rh", "Rh", "P", "P", "P", "P", "H", "H", "H", "H", "H", "H", "H", "H", "H", "C", "C", "C", "C", "C", "C", "C", "C", "C", "C", "C", "C", "C", "C", "C", "C", "C", "C", "C", "C", "C", "C", "C", "C", "C", "C", "C", "C", "C", "C", "C", "C", "C", "C", "C", "C", "C", "C", "C", "C", "C", "C", "C", "C", "C", "C", "C", "C", "C", "C", "C", "C", "C", "C", "C", "C", "C", "C", "C", "C", "C", "C", "C", "C", "C", "C", "C", "C", "C", "C", "C", "C", "C", "C", "C", "C", "C", "C", "C", "C", "C", "C", "C", "C", "C", "C", "C", "C", "C", "C", "C", "C", "C", "C", "C", "C", "C", "C", "C", "C", "C", "C", "C", "C", "C", "C", "C", "C", "C", "C", "C", "C", "C", "C", "C", "C", "C", "C", "C", "C", "C", "C", "C", "C", "C", "C", "C", "C", "C", "C", "C", "C", "C", "C", "C", "C", "C", "C", "C", "C", "C", "C", "C", "C", "C", "C", "C", "C", "C", "C", "C", "C", "C", "C", "C", "C", "C", "C", "C", "C", "C", "C", "C", "C", "C", "C", "C", "C", "C", "C", "C", "C", "C", "C", "C", "C", "C", "C", "C", "C", "H", "H", "H", "H", "H", "H", "H", "H", "H", "P", "P", "P", "P", "Rh", "Rh", "Rh", "Rh", "Rh", "Rh", "Rh", "Rh", "P", "P", "P", "P", "Rh", "Rh", "Rh", "Rh", "Rh", "Rh", "Rh", "Rh", "P", "P", "P", "P", "Rh", "Rh", "Rh", "Rh", "Rh", "Rh", "Rh", "Rh", "P", "P", "P", "P"], "cartesian_positions_angstrom": [[3.793, 3.18, -16.866], [0.017, 3.18, -16.866], [-1.872, 6.45, -16.865], [1.905, 6.45, -16.865], [3.792, 5.36, -15.152], [1.904, 2.089, -15.152], [5.68, 2.089, -15.152], [0.016, 5.363, -15.15], [0.016, 3.182, -14.537], [3.792, 3.18, -14.536], [-1.875, 6.451, -14.533], [1.906, 6.45, -14.534], [3.786, 2.176, -11.608], [-0.002, 4.36, -11.599], [7.554, -0.003, -11.608], [-1.258, 2.177, -11.611], [2.519, -0.001, -11.61], [5.042, 0.004, -11.614], [1.269, 2.185, -11.612], [2.519, 4.365, -11.606], [5.035, 4.366, -11.614], [0.002, 4.362, -10.5], [3.78, 2.178, -10.508], [7.556, -0.001, -10.509], [-1.258, 2.178, -10.511], [2.517, -0.001, -10.51], [5.035, -0.001, -10.514], [2.518, 4.36, -10.507], [1.258, 2.178, -10.512], [-2.516, 4.364, -10.514], [6.294, 0.723, -10.026], [3.777, 0.723, -10.025], [2.518, 2.904, -10.024], [5.038, 2.91, -10.023], [1.262, 5.09, -10.021], [-1.259, 5.088, -10.023], [1.261, 0.725, -10.022], [0.001, 2.906, -10.022], [3.778, 5.086, -10.02], [6.297, 0.728, -8.479], [2.521, 2.91, -8.479], [3.773, 0.728, -8.48], [-1.258, 5.09, -8.479], [0.001, 2.91, -8.478], [1.261, 0.724, -8.479], [3.778, 5.091, -8.477], [1.258, 5.088, -8.478], [5.034, 2.91, -8.477], [2.515, 1.457, -7.966], [0.004, 1.455, -7.964], [5.035, 1.454, -7.967], [0.0, 5.814, -7.966], [-1.258, 3.636, -7.963], [2.517, 5.814, -7.969], [-2.517, 5.813, -7.965], [3.777, 3.64, -7.964], [1.26, 3.636, -7.964], [0.001, 5.813, -6.425], [2.518, 1.453, -6.425], [0.001, 1.454, -6.422], [-1.259, 3.633, -6.42], [-2.517, 5.814, -6.423], [3.774, 3.631, -6.423], [5.038, 1.452, -6.424], [2.519, 5.81, -6.426], [1.262, 3.632, -6.422], [2.519, -0.0, -5.911], [0.002, 4.36, -5.908], [-2.52, 4.359, -5.911], [2.518, 4.358, -5.904], [-1.257, 2.179, -5.905], [1.261, 2.179, -5.91], [0.0, -0.0, -5.912], [5.036, -0.003, -5.91], [3.776, 2.177, -5.912], [2.517, 4.359, -4.365], [-1.257, 6.542, -4.37], [0.003, 4.356, -4.367], [-0.001, -0.005, -4.371], [-1.256, 2.178, -4.365], [-2.519, 4.358, -4.37], [3.78, 2.179, -4.373], [1.26, 2.181, -4.373], [1.261, 6.535, -4.371], [5.037, 2.903, -3.853], [3.775, 5.084, -3.851], [6.294, 0.723, -3.853], [0.004, 2.903, -3.852], [-1.257, 5.086, -3.856], [1.258, 0.727, -3.855], [2.521, 2.903, -3.856], [1.26, 5.085, -3.851], [3.782, 0.727, -3.855], [5.036, 2.907, -2.313], [3.777, 5.088, -2.313], [6.294, 0.727, -2.313], [0.0, 2.907, -2.313], [-1.259, 5.088, -2.313], [1.259, 0.727, -2.313], [2.518, 2.907, -2.313], [1.259, 5.088, -2.313], [3.777, 0.727, -2.313], [-1.259, 3.634, -1.799], [-2.518, 5.814, -1.799], [0.0, 1.454, -1.799], [1.259, 3.634, -1.799], [0.0, 5.814, -1.799], [2.518, 1.454, -1.799], [3.777, 3.634, -1.799], [2.518, 5.814, -1.799], [5.036, 1.454, -1.799], [-1.259, 3.634, -0.257], [-2.518, 5.814, -0.257], [0.0, 1.454, -0.257], [1.259, 3.634, -0.257], [0.0, 5.814, -0.257], [2.518, 1.454, -0.257], [3.777, 3.634, -0.257], [2.518, 5.814, -0.257], [5.036, 1.454, -0.257], [0.0, 4.361, 0.257], [-1.259, 6.541, 0.257], [1.259, 2.18, 0.257], [2.518, 4.361, 0.257], [1.259, 6.541, 0.257], [3.777, 2.18, 0.257], [5.036, 4.361, 0.257], [0.0, 0.0, 0.257], [-1.259, 2.18, 0.257], [0.0, 4.361, 1.799], [-1.259, 6.541, 1.799], [1.259, 2.18, 1.799], [2.518, 4.361, 1.799], [1.259, 6.541, 1.799], [3.777, 2.18, 1.799], [5.036, 4.361, 1.799], [0.0, 0.0, 1.799], [-1.259, 2.18, 1.799], [1.259, 5.088, 2.313], [3.777, 0.727, 2.313], [2.518, 2.907, 2.313], [3.777, 5.088, 2.313], [6.294, 0.727, 2.313], [5.036, 2.907, 2.313], [-1.259, 5.088, 2.313], [1.259, 0.727, 2.313], [0.0, 2.907, 2.313], [1.26, 5.087, 3.853], [3.776, 0.726, 3.853], [2.519, 2.908, 3.853], [3.777, 5.086, 3.854], [6.294, 0.728, 3.853], [5.037, 2.908, 3.854], [-1.259, 5.09, 3.855], [1.258, 0.725, 3.853], [-0.001, 2.908, 3.854], [2.517, 1.454, 4.364], [0.001, 1.455, 4.364], [2.518, 5.815, 4.364], [-1.258, 3.636, 4.366], [0.002, 5.814, 4.365], [3.777, 3.632, 4.364], [1.26, 3.633, 4.365], [-2.519, 5.814, 4.366], [5.034, 1.454, 4.365], [2.517, 5.814, 5.904], [2.519, 1.45, 5.904], [0.0, 5.814, 5.905], [3.778, 3.633, 5.904], [0.0, 1.455, 5.904], [-1.258, 3.632, 5.906], [5.035, 1.454, 5.904], [-2.517, 5.815, 5.906], [1.258, 3.634, 5.906], [2.519, 4.36, 6.415], [1.261, 2.179, 6.415], [3.777, 2.18, 6.416], [6.293, 2.178, 6.419], [2.52, -0.001, 6.419], [3.774, 6.541, 6.416], [5.037, 0.0, 6.416], [-0.0, 4.362, 6.417], [-2.517, 4.36, 6.418], [1.259, 6.539, 7.961], [2.519, 4.361, 7.96], [0.0, -0.001, 7.959], [6.295, 2.182, 7.962], [1.26, 2.178, 7.961], [-1.258, 6.543, 7.962], [3.778, 2.181, 7.963], [-0.002, 4.36, 7.962], [-2.516, 4.358, 7.963], [6.295, 0.728, 8.442], [3.778, 5.088, 8.444], [2.517, 2.907, 8.444], [-1.26, 5.089, 8.446], [3.779, 0.727, 8.448], [0.003, 2.906, 8.445], [1.259, 5.085, 8.45], [1.258, 0.726, 8.446], [5.037, 2.906, 8.45], [6.292, 0.734, 9.541], [3.777, 0.734, 9.548], [0.017, 2.909, 9.544], [2.522, 2.913, 9.544], [-1.258, 5.083, 9.546], [3.783, 5.093, 9.544], [1.264, 5.09, 9.55], [1.262, 0.731, 9.545], [5.037, 2.902, 9.55], [5.74, 0.539, 12.479], [1.968, 0.539, 12.48], [0.078, 3.81, 12.481], [3.854, 3.811, 12.482], [0.077, 1.629, 13.09], [1.966, 4.901, 13.093], [3.854, 1.632, 13.093], [-1.811, 4.901, 13.094], [5.74, 0.541, 14.811], [1.964, 0.541, 14.811], [0.076, 3.81, 14.812], [3.852, 3.811, 14.813], [1.964, 4.903, 15.662], [3.852, 1.632, 15.663], [-1.813, 4.903, 15.662], [0.075, 1.632, 15.662], [5.74, 2.722, 16.487], [3.852, 5.992, 16.487], [1.963, 2.722, 16.487], [0.075, 5.992, 16.486], [1.962, 4.903, 18.125], [3.851, 1.632, 18.125], [-1.814, 4.903, 18.125], [0.074, 1.632, 18.125], [0.074, 5.994, 18.966], [1.963, 2.723, 18.966], [3.851, 5.994, 18.966], [5.739, 2.723, 18.966], [3.85, 3.813, 19.808], [5.739, 0.542, 19.808], [0.074, 3.813, 19.808], [1.962, 0.542, 19.808], [0.073, 5.994, 21.447], [1.962, 2.722, 21.446], [3.85, 5.993, 21.447], [5.738, 2.722, 21.446], [1.961, 0.543, 22.27], [0.073, 3.814, 22.269], [5.738, 0.543, 22.27], [3.85, 3.815, 22.27]]}, "structure_relaxed_in_r2scan": {"lattice_angstrom": [[7.553, 0.0, 0.0], [-3.777, 6.541, 0.0], [3.857, -1.561, 40.03]], "species": ["Rh", "Rh", "Rh", "Rh", "Rh", "Rh", "Rh", "Rh", "P", "P", "P", "P", "H", "H", "H", "H", "H", "H", "H", "H", "H", "C", "C", "C", "C", "C", "C", "C", "C", "C", "C", "C", "C", "C", "C", "C", "C", "C", "C", "C", "C", "C", "C", "C", "C", "C", "C", "C", "C", "C", "C", "C", "C", "C", "C", "C", "C", "C", "C", "C", "C", "C", "C", "C", "C", "C", "C", "C", "C", "C", "C", "C", "C", "C", "C", "C", "C", "C", "C", "C", "C", "C", "C", "C", "C", "C", "C", "C", "C", "C", "C", "C", "C", "C", "C", "C", "C", "C", "C", "C", "C", "C", "C", "C", "C", "C", "C", "C", "C", "C", "C", "C", "C", "C", "C", "C", "C", "C", "C", "C", "C", "C", "C", "C", "C", "C", "C", "C", "C", "C", "C", "C", "C", "C", "C", "C", "C", "C", "C", "C", "C", "C", "C", "C", "C", "C", "C", "C", "C", "C", "C", "C", "C", "C", "C", "C", "C", "C", "C", "C", "C", "C", "C", "C", "C", "C", "C", "C", "C", "C", "C", "C", "C", "C", "C", "C", "C", "C", "C", "C", "C", "C", "C", "C", "C", "C", "C", "C", "C", "C", "C", "C", "C", "C", "C", "C", "C", "C", "C", "C", "C", "H", "H", "H", "H", "H", "H", "H", "H", "H", "P", "P", "P", "P", "Rh", "Rh", "Rh", "Rh", "Rh", "Rh", "Rh", "Rh", "P", "P", "P", "P", "Rh", "Rh", "Rh", "Rh", "Rh", "Rh", "Rh", "Rh", "P", "P", "P", "P", "Rh", "Rh", "Rh", "Rh", "Rh", "Rh", "Rh", "Rh", "P", "P", "P", "P"], "cartesian_positions_angstrom": [[3.797, 3.178, -16.867], [0.02, 3.178, -16.868], [-1.868, 6.449, -16.868], [1.909, 6.448, -16.868], [3.794, 5.36, -15.141], [1.906, 2.089, -15.141], [5.682, 2.089, -15.141], [0.018, 5.36, -15.141], [0.017, 3.18, -14.532], [3.794, 3.18, -14.531], [-1.872, 6.45, -14.532], [1.906, 6.45, -14.531], [3.775, 2.176, -11.617], [-0.0, 4.366, -11.616], [7.553, 0.001, -11.615], [-1.262, 2.179, -11.616], [2.522, 0.003, -11.613], [5.03, 0.001, -11.615], [1.261, 2.178, -11.616], [2.514, 4.36, -11.617], [5.037, 4.361, -11.618], [-0.002, 4.361, -10.515], [3.775, 2.18, -10.516], [7.552, 0.0, -10.514], [-1.26, 2.18, -10.515], [2.518, 0.001, -10.513], [5.034, 0.0, -10.515], [2.516, 4.36, -10.515], [1.259, 2.18, -10.516], [-2.518, 4.36, -10.517], [6.293, 0.727, -10.026], [3.777, 0.727, -10.024], [2.518, 2.906, -10.026], [5.035, 2.907, -10.028], [1.258, 5.088, -10.026], [-1.259, 5.088, -10.026], [1.258, 0.727, -10.026], [0.001, 2.906, -10.027], [3.777, 5.086, -10.028], [6.294, 0.729, -8.48], [2.517, 2.91, -8.48], [3.775, 0.728, -8.478], [-1.26, 5.089, -8.479], [-0.002, 2.907, -8.48], [1.258, 0.728, -8.479], [3.774, 5.088, -8.48], [1.259, 5.088, -8.479], [5.036, 2.907, -8.481], [2.518, 1.455, -7.966], [0.001, 1.453, -7.964], [5.035, 1.453, -7.964], [0.001, 5.815, -7.966], [-1.258, 3.635, -7.965], [2.518, 5.816, -7.964], [-2.518, 5.814, -7.965], [3.778, 3.633, -7.966], [1.258, 3.633, -7.965], [-0.001, 5.814, -6.425], [2.517, 1.453, -6.425], [-0.0, 1.454, -6.423], [-1.259, 3.634, -6.424], [-2.518, 5.815, -6.425], [3.776, 3.634, -6.425], [5.035, 1.454, -6.423], [2.517, 5.814, -6.425], [1.258, 3.635, -6.424], [2.519, -0.001, -5.908], [0.001, 4.361, -5.909], [-2.517, 4.36, -5.91], [2.519, 4.36, -5.908], [-1.258, 2.18, -5.908], [1.26, 2.18, -5.909], [0.001, -0.002, -5.91], [5.036, -0.001, -5.908], [3.777, 2.18, -5.909], [2.517, 4.359, -4.368], [-1.26, 6.54, -4.368], [0.0, 4.361, -4.369], [0.0, 0.0, -4.37], [-1.259, 2.179, -4.368], [-2.518, 4.362, -4.37], [3.777, 2.181, -4.368], [1.258, 2.181, -4.368], [1.259, 6.542, -4.367], [5.037, 2.908, -3.853], [3.777, 5.087, -3.853], [6.296, 0.725, -3.853], [0.0, 2.907, -3.853], [-1.258, 5.086, -3.853], [1.26, 0.727, -3.853], [2.519, 2.905, -3.853], [1.26, 5.087, -3.854], [3.776, 0.726, -3.854], [5.036, 2.907, -2.313], [3.777, 5.088, -2.313], [6.294, 0.727, -2.313], [0.0, 2.907, -2.313], [-1.259, 5.088, -2.313], [1.259, 0.727, -2.313], [2.518, 2.907, -2.313], [1.259, 5.088, -2.313], [3.777, 0.727, -2.313], [-1.259, 3.634, -1.799], [-2.518, 5.814, -1.799], [0.0, 1.454, -1.799], [1.259, 3.634, -1.799], [0.0, 5.814, -1.799], [2.518, 1.454, -1.799], [3.777, 3.634, -1.799], [2.518, 5.814, -1.799], [5.036, 1.454, -1.799], [-1.259, 3.634, -0.257], [-2.518, 5.814, -0.257], [0.0, 1.454, -0.257], [1.259, 3.634, -0.257], [0.0, 5.814, -0.257], [2.518, 1.454, -0.257], [3.777, 3.634, -0.257], [2.518, 5.814, -0.257], [5.036, 1.454, -0.257], [0.0, 4.361, 0.257], [-1.259, 6.541, 0.257], [1.259, 2.18, 0.257], [2.518, 4.361, 0.257], [1.259, 6.541, 0.257], [3.777, 2.18, 0.257], [5.036, 4.361, 0.257], [0.0, 0.0, 0.257], [-1.259, 2.18, 0.257], [0.0, 4.361, 1.799], [-1.259, 6.541, 1.799], [1.259, 2.18, 1.799], [2.518, 4.361, 1.799], [1.259, 6.541, 1.799], [3.777, 2.18, 1.799], [5.036, 4.361, 1.799], [0.0, 0.0, 1.799], [-1.259, 2.18, 1.799], [1.259, 5.088, 2.313], [3.777, 0.727, 2.313], [2.518, 2.907, 2.313], [3.777, 5.088, 2.313], [6.294, 0.727, 2.313], [5.036, 2.907, 2.313], [-1.259, 5.088, 2.313], [1.259, 0.727, 2.313], [0.0, 2.907, 2.313], [1.26, 5.087, 3.853], [3.776, 0.727, 3.854], [2.519, 2.908, 3.853], [3.776, 5.087, 3.854], [6.295, 0.728, 3.855], [5.036, 2.906, 3.853], [-1.259, 5.089, 3.853], [1.26, 0.727, 3.854], [-0.001, 2.907, 3.854], [2.52, 1.454, 4.37], [0.003, 1.453, 4.369], [2.519, 5.815, 4.369], [-1.258, 3.635, 4.369], [0.002, 5.813, 4.368], [3.78, 3.633, 4.37], [1.26, 3.633, 4.37], [-2.517, 5.813, 4.369], [5.036, 1.452, 4.369], [2.521, 5.813, 5.909], [2.521, 1.452, 5.911], [0.001, 5.814, 5.909], [3.778, 3.634, 5.911], [0.002, 1.455, 5.909], [-1.256, 3.634, 5.909], [5.036, 1.452, 5.91], [-2.517, 5.812, 5.91], [1.26, 3.632, 5.91], [2.519, 4.358, 6.425], [1.263, 2.178, 6.424], [3.78, 2.18, 6.425], [6.296, 2.179, 6.424], [2.52, -0.004, 6.425], [3.78, 6.541, 6.422], [5.039, -0.003, 6.424], [0.004, 4.36, 6.426], [-2.513, 4.358, 6.425], [1.262, 6.54, 7.971], [2.521, 4.36, 7.972], [0.002, -0.001, 7.969], [6.298, 2.18, 7.97], [1.262, 2.178, 7.97], [-1.256, 6.541, 7.972], [3.78, 2.178, 7.972], [0.003, 4.36, 7.972], [-2.516, 4.36, 7.972], [6.298, 0.726, 8.458], [3.78, 5.087, 8.462], [2.521, 2.906, 8.461], [-1.256, 5.087, 8.459], [3.781, 0.725, 8.462], [0.005, 2.905, 8.459], [1.262, 5.086, 8.46], [1.261, 0.724, 8.459], [5.039, 2.905, 8.461], [6.301, 0.728, 9.558], [3.782, 0.724, 9.563], [0.003, 2.901, 9.56], [2.52, 2.905, 9.562], [-1.257, 5.088, 9.56], [3.78, 5.092, 9.563], [1.263, 5.088, 9.561], [1.257, 0.724, 9.56], [5.042, 2.904, 9.562], [5.728, 0.549, 12.466], [1.951, 0.549, 12.466], [0.063, 3.819, 12.466], [3.839, 3.819, 12.465], [0.062, 1.639, 13.074], [1.951, 4.91, 13.074], [3.839, 1.64, 13.074], [-1.826, 4.91, 13.073], [5.724, 0.55, 14.801], [1.948, 0.55, 14.801], [0.06, 3.821, 14.801], [3.836, 3.821, 14.801], [1.95, 4.91, 15.653], [3.838, 1.64, 15.653], [-1.827, 4.91, 15.653], [0.062, 1.64, 15.653], [5.726, 2.73, 16.481], [3.838, 6.001, 16.481], [1.95, 2.73, 16.481], [0.061, 6.001, 16.481], [1.964, 4.902, 18.131], [3.853, 1.631, 18.131], [-1.812, 4.902, 18.131], [0.076, 1.631, 18.131], [0.08, 5.99, 18.981], [1.968, 2.719, 18.981], [3.857, 5.99, 18.981], [5.745, 2.719, 18.981], [3.861, 3.807, 19.831], [5.749, 0.536, 19.831], [0.084, 3.807, 19.831], [1.972, 0.536, 19.831], [0.099, 5.979, 21.482], [1.987, 2.708, 21.482], [3.876, 5.979, 21.482], [5.764, 2.708, 21.482], [1.987, 0.528, 22.31], [0.099, 3.799, 22.31], [5.764, 0.528, 22.31], [3.875, 3.799, 22.31]]}}], "notes_on_the_results": {"notes": ["at hole barriers under 0.59 eV the Fermi level is inside r²SCAN's own valence band, whose holes may hold the barrier up", "the search could add or remove atoms at the chemical potentials given, as if from a reservoir, and the interface energy includes what that gained; had the two crystals been their only source, with pure elements left over, the same cells would give 1.17 J/m², or less if those elements reacted in turn"]}, "run_times": ["structure search with the learned potential PET-MAD, 3 runs (179 to 250 atoms): 1,369 to 2,313 s each on 16 vCPUs (AMD EPYC).", "r²SCAN relaxation in our DFT code, 3 runs (179 to 250 atoms): 229 to 318 s each on 16 vCPUs (AMD EPYC, Intel Xeon).", "r²SCAN single point in our DFT code, 3 runs (179 to 250 atoms): 707 to 1,328 s each on 16 vCPUs (AMD EPYC)."]}